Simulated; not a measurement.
{"formula": "BaCoOS", "space_group": "Cmcm", "property": "core-level binding energy in X-ray photoemission", "of": {"line": "O 1s"}, "method": {"name": "HSE06 without the valence electrons' spin–orbit coupling, with a core electron taken out of one atom in a supercell of 32 atoms, and the valence electrons relaxed (ΔSCF)", "program": "dft", "known_error": "In our tests without moments, this calculation in HSE06 missed 25 measured lines of B to Ti by 0.45 eV on average, mostly on the low side."}, "notes": ["The spins were started in the crystal's antiferromagnetic order.", "Counted from the valence band's top, an energy tells as much of that top as of the atom's charge, and a spectrum that is counted from the Fermi level would lie higher.", "The energies are the calculation's own, with no measured line to set their scale. In the supercell, the DFT code's search for a lower state of the electrons was off. Satellites, vibrations and surfaces are left out.", "The remaining notes are on the crystal's structure and ground state.", "r²SCAN can choose the wrong magnetic order, or give one to a crystal that really has none.", "r²SCAN puts the magnetic metals Cr, Fe and Co too low in energy beside many of their compounds, so this crystal's energy above the hull may be too high."], "caution": "The crystal's structure or ground state is in some doubt; see the notes after the results.", "values": {"binding_energy_from_the_valence_band_top_eV": 527.26, "counted_from": "the valence band's top"}, "structure": {"cell": {"a": 3.961, "b": 12.708, "c": 6.089}, "sites": [["Ba", "4c", 0, 0.386, 0.25], ["Co", "4c", 0, 0.0939, 0.25], ["O", "4a", 0, 0, 0], ["S", "4c", 0, 0.6874, 0.25]], "relaxed_in": "r²SCAN", "starting_structure": "a calculated one from the Materials Project"}, "ground_state": {"method": "r²SCAN", "program": "dft", "energy_above_hull_meV_per_atom": 15, "magnetic_order": "antiferromagnetic"}, "notes_on_the_results": {"notes": ["The same calculation in plain r²SCAN gives 529.11 eV. Part of that difference is the core's own, and alike in all of the element's crystals.", "The hole leaves the supercell charged. The DFT code adds 0.38 eV for its periodic images, with the electrons' permittivity of 6.1 to 7.0 that it gives in PBEsol+U.", "The remaining notes are on the crystal's structure and ground state.", "Without a U, the gap in r²SCAN of a compound with moments on an open d shell can be several times too narrow."]}, "run_times": {"this_property": ["HSE06 single point (16 atoms, 36 k-points, spin-polarised): 37 s on 16 vCPUs (Intel Xeon).", "PBEsol+U DFPT permittivity and Born charges with their ground state (16 atoms, 60 k-points, further k-points of its own for the field's response, spin-polarised): 60 s on 16 vCPUs (Intel Xeon).", "pydefect, image-charge correction: 2 s on 4 vCPUs (AMD EPYC).", "HSE06 ΔSCF core-level binding energy from a ground state and a core-hole run (32 atoms, 18 k-points, spin-polarised): 26 min on 32 vCPUs (AMD EPYC).", "r²SCAN single point (16 atoms, 36 k-points, spin-polarised): 10 s on 4 vCPUs (AMD EPYC).", "r²SCAN ΔSCF core-level binding energy from a ground state and a core-hole run (32 atoms, 18 k-points, spin-polarised): 2.9 min on 16 vCPUs (AMD EPYC).", "Together these used 15 vCPU-hours."]}}